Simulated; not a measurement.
{"formula": "SrAu5Al2", "space_group": "Immm", "property": "optical response and colour of a metal", "method": {"name": "r²SCAN", "program": "dft", "known_error": "In our tests on 21 metals, its reflectance near 633 nm missed the measured one by 4 percentage points in the median, but by 19 to 28 in copper, TiN and AuAl₂, and in an earlier test by 38 in VN."}, "notes": ["The spectrum is that of independent particles, without local fields or spin–orbit coupling. The free electrons' damping isn't calculated, but taken as 0.1 eV. The transitions between bands are smeared by 0.1 eV, and their lifetimes, which would smooth peaks and dips, are left out.", "A reflectance is a flat surface's at normal incidence, and the colour is that of its mirror reflection in daylight. They and ε are means over polarisations. The film is free-standing and has that mean ε, and the sunlight is AM1.5G. The sphere is far smaller than the wavelength, and a value for a range is a mean over photon energy.", "r²SCAN puts the filled d bands of Au too high, so any transitions from them begin too low, in a true metal by some tenths of an eV.", "The lowest plasmon is taken as the first energy at which ε₁ rises through zero with an ε₂ under 2, or under 5 if that zero is sharp. The strongest peak of energy loss can lie far higher. Over 8 eV ε₁ often grazes zero, so the plasmon can be many eV wide, and another zero could have counted. Its energy hasn't been tested against measurement."], "values": {"unscreened_plasma_energy_of_free_electrons_eV": 5.61, "least_unscreened_plasma_energy_over_polarisations_eV": 4.74, "polarisation_of_plasmon_and_onset": "along b", "lowest_plasmon_eV": 11.36, "interband_onset_eV": null, "reflectance_percent": {"450 nm": 70, "550 nm": 74, "633 nm": 74, "650 nm": 74}, "permittivity_at_633_nm": {"ε1": -15, "ε2": 17}, "interband_ε2": {"0.5 eV": 65, "0.75 eV": 55, "1 eV": 46, "1.25 eV": 35, "1.5 eV": 27, "2 eV": 16, "3 eV": 5.1, "5 eV": 4.6}, "plasmonic_quality_−ε1/ε2_at_633_nm": 0.88, "colour_CIELAB": {"L*": 89, "a*": -3, "b*": 3, "C*": 4}, "sunlight_absorbed_by_an_opaque_piece_percent": 26, "daylight_through_a_10_nm_film_percent": 26, "width_of_hyperbolic_range_eV": 0.0, "absorption_of_a_small_sphere_in_water_um2_per_um3": {"400 to 700 nm": 23, "700 to 1350 nm": 3.2}, "mean_interband_ε2_from_800_to_2500_nm": 45}, "structure": {"cell": {"a": 4.24, "b": 7.03, "c": 10.906}, "sites": [["Sr", "2a", 0, 0, 0], ["Au", "2d", 0.5, 0, 0.5], ["Au", "8l", 0, 0.2026, 0.359], ["Al", "4j", 0.5, 0, 0.2644]], "relaxed_in": "r²SCAN", "starting_structure": "a calculated one from the Alexandria database"}, "ground_state": {"method": "r²SCAN", "program": "dft", "energy_above_hull_meV_per_atom": 44, "magnetic_order": "none"}, "notes_on_the_results": {"notes": ["The free electrons' plasma energy is 5.61 eV (5.7 along a, 6.2 along b and 4.7 along c). The plasmon is given for light polarised along b, where the crystal conducts best. That polarisation's ε₁ first rises through zero at 4.30 eV, but with an ε₂ of 4.2 that is too damped to count as a plasmon. With such a loss a zero counts only if its width is under a fifth of its energy, and this one's width is 4.18 eV. The lowest zero that is sharp, or has little loss, is the plasmon at 11.36 eV.", "For light polarised along b, the ε₂ of the transitions between bands is already over 1 at 0.3 eV, the lowest energy that is looked at, so no onset is given. A clear window, in which it stays under 1 just above the plasmon, is looked for only where the plasmon lies under 5 eV.", "At 633 nm, by axis, ε is −15 + 20i along a, −17 + 8.4i along b and −13 + 24i along c. Depending on the polarisation, it reflects 71% along a, 82% along b and 68% along c, a contrast of 15 points by the unrounded values.", "The absorption of a small sphere of it in water has no strong, clear peak between 0.5 and 5 eV, but rises to 84 μm² per μm³ by 5 eV. The sphere's plasmon needs ε₁ near −3.5 and a small ε₂.", "From 4.31 eV to 5.73 eV, ε₁ is negative for one polarisation and positive for another, and that is the widest of several such stretches. But to count as hyperbolic it has to be larger in size than ε₂ in both, and no such range is 0.05 eV wide. Within that stretch it comes nearest at 4.84 eV, where ε is −1.2 + 4.4i along a, 0.53 + 4.6i along b and −1.7 + 5.3i along c."]}, "run_times": {"this_property": ["r²SCAN single point with independent-particle optics (8 atoms, 360 k-points, 110 bands, k·p interpolation between the k-points): 97 s on 4 vCPUs (AMD EPYC)."]}}